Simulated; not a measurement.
{"material": "amorphous Hf₆₆Sc₂₂Si₁₂ oxynitride with 22% N", "family": "amorphous high-κ oxides", "design": {"base": "Hf", "second": "Si", "second_percent": 12, "third": "Sc", "third_percent": 22, "fourth": null, "fourth_percent": 0, "nitrogen": 22}, "nominal_atomic_percent": {"Hf": 24.42, "N": 13.86, "O": 49.14, "Sc": 8.14, "Si": 4.44}, "method": "One cell of this glass, which learned potentials quenched from the melt and DFT then relaxed. One cell's values scatter about the glass's. Springs kept the hot anions from pairing. So fast a quench leaves more disorder than a real glass has, and the composition may really crystallise or unmix. VASP then calculated the cells in r²SCAN+rVV10 at one k-point, without spin. A cell counts as relaxed if no force is over 0.15 eV/Å. A learned potential proposes how the ions follow a strain or a field, and directions in which it slides are pinned. That can leave one cell's modulus a fifth too high. The moduli are Voigt's averages, an upper bound. Neighbours are counted within 1.32 times the cation's usual distance to its three nearest anions, and their means are over the cations. The mean bond length averages each kind of bond's median. The formation energy is from the elements' crystals and molecules, whose runs had their own cutoff and k-meshes, with no correction. The electrons' responses are plain r²SCAN's. The spectrum is of independent electrons on a finer mesh, with the empty bands raised by HSE06's shift. Tauc's line is fitted where α is 30,000 to 200,000 per cm, and no gap is given where it ends well below the cells' lowest transitions. The index is at 633 nm, from ε∞ in a finite field, with that spectrum's dispersion.", "check_against_measurements": {"summary": "Against measurements on dense films and bulk glasses of oxides and oxynitrides, this method's mean error, and its root-mean-square error in a change, were: density 1% low and 5% (45 cases); Young's modulus 18% low and 21% (29 cases); index 1% high and 3% (34 cases); dielectric constant κ 3% low and 37% (76 cases); Tauc gap 13% low and 23% (31 cases, and 1 with no value). Over amorphous materials of all sorts, they were 1% high and 2% for 50 bond lengths, and 1% high and 13% for 53 coordination numbers. No formation energy or thermal conductivity was compared.", "properties": {"density": {"bar": "met", "least_change_taken_as_resolved": "12%"}, "Young's modulus": {"bar": "missed, with an error in a change of 21% (23% among films), against a bar of 11% and 64% for predicting no change", "least_change_taken_as_resolved": "26%"}, "refractive index": {"bar": "missed, with an error in a change of 4.1% among films, against a bar of 3.5% and 19% for predicting no change", "least_change_taken_as_resolved": "7%"}, "dielectric constant κ": {"bar": "missed, with an error in a change of 37% (45% among films), against a bar of 15% and 90% for predicting no change", "least_change_taken_as_resolved": "57%"}, "Tauc gap": {"bar": "missed, with an error in a change of 23%, against a bar of 9% and 39% for predicting no change", "least_change_taken_as_resolved": "26%"}, "mean bond length": {"bar": "missed, with an error in a change of 2.7% among films, against a bar of 2% and 22% for predicting no change", "least_change_taken_as_resolved": "4%"}, "mean coordination number": {"bar": "missed, with an error in a change of 13% (15% among films), against a bar of 10% and 69% for predicting no change", "least_change_taken_as_resolved": "17%"}}}, "atoms_in_the_cell": {"Hf": 24, "N": 13, "O": 50, "Sc": 9, "Si": 4}, "density_g_per_cm3": 7.714, "youngs_modulus_gpa": 158.13, "mean_coordination": 5.676, "mean_bond_length_angstrom": 2.079, "formation_energy_ev_per_atom": -3.229, "bulk_modulus_gpa": 145.989, "shear_modulus_gpa": 59.922, "failures": [], "structure_from_the_learned_potential": {"cubic_cell_side_angstrom": 10.769, "positions_angstrom": {"Hf": [[3.338, 7.562, 10.499], [5.997, 7.689, 7.698], [5.496, 5.165, 0.11], [8.428, 4.987, 0.846], [8.977, 7.381, 3.673], [10.524, 2.592, 7.105], [6.06, 7.916, 1.562], [3.54, 5.251, 8.334], [8.183, 2.332, 4.702], [1.022, 0.941, 4.341], [6.234, 5.736, 4.947], [6.919, 2.174, 9.995], [9.01, 7.036, 8.921], [0.893, 7.259, 6.29], [9.192, 10.291, 2.342], [5.392, 0.157, 1.336], [0.197, 5.019, 3.63], [1.161, 10.355, 7.623], [8.846, 10.315, 6.426], [8.05, 10.018, 9.865], [0.705, 4.608, 10.697], [3.505, 4.378, 5.489], [3.207, 5.748, 2.638], [6.873, 4.213, 7.788]], "N": [[9.85, 3.388, 0.907], [1.533, 1.283, 6.472], [4.657, 5.087, 3.924], [10.132, 6.377, 7.346], [4.473, 6.654, 1.27], [3.858, 2.26, 5.369], [8.642, 3.665, 6.764], [5.227, 5.014, 6.704], [8.579, 1.447, 2.795], [0.169, 6.99, 4.395], [4.78, 6.626, 9.188], [7.201, 4.235, 9.86], [4.951, 10.402, 5.391]], "O": [[7.49, 8.747, 6.41], [4.004, 4.073, 1.528], [5.305, 7.61, 5.611], [6.076, 0.238, 10.049], [6.881, 7.262, 3.437], [1.257, 5.392, 1.793], [5.78, 2.197, 0.9], [2.43, 8.94, 9.236], [0.062, 3.333, 8.907], [9.904, 8.328, 2.113], [0.599, 2.172, 2.871], [9.497, 3.609, 3.647], [2.11, 4.576, 4.056], [2.526, 6.012, 6.63], [8.44, 5.895, 5.177], [6.689, 4.548, 1.758], [2.165, 5.833, 9.792], [6.312, 2.283, 8.064], [8.515, 9.411, 4.13], [7.339, 0.734, 5.572], [4.377, 3.894, 9.652], [7.348, 8.294, 9.141], [2.194, 8.915, 6.404], [5.477, 9.461, 2.809], [2.832, 0.048, 4.009], [4.769, 9.04, 0.249], [6.747, 3.684, 4.475], [0.275, 10.111, 3.56], [2.834, 7.562, 3.619], [5.003, 1.337, 3.106], [3.806, 0.987, 7.952], [9.936, 1.315, 5.36], [8.627, 1.249, 10.179], [3.648, 0.607, 0.476], [10.525, 9.139, 6.749], [7.499, 9.734, 1.138], [5.088, 9.426, 8.017], [7.501, 6.189, 7.782], [7.71, 10.703, 8.007], [10.119, 0.741, 7.84], [1.645, 2.867, 0.099], [9.825, 8.844, 9.6], [7.188, 6.672, 0.448], [10.456, 0.055, 0.849], [1.264, 0.326, 9.5], [9.82, 5.849, 10.309], [1.827, 8.243, 1.012], [2.8, 3.474, 7.373], [0.046, 4.429, 5.717], [9.313, 5.815, 2.467]], "Sc": [[4.0, 10.341, 9.451], [3.555, 2.605, 0.248], [0.735, 9.447, 10.606], [5.872, 0.401, 7.154], [10.668, 1.701, 10.237], [3.63, 8.815, 5.062], [6.505, 9.193, 4.662], [1.059, 8.336, 2.88], [5.536, 3.366, 2.814]], "Si": [[4.234, 0.833, 4.468], [9.816, 2.561, 2.384], [3.059, 1.938, 6.863], [9.424, 5.176, 6.326]]}}, "structure_relaxed_by_dft": {"cubic_cell_side_angstrom": 10.757, "positions_angstrom": {"Hf": [[3.346, 7.568, 10.484], [5.988, 7.664, 7.682], [5.488, 5.151, 0.099], [8.426, 5.0, 0.862], [8.974, 7.372, 3.702], [10.555, 2.583, 7.105], [6.063, 7.906, 1.56], [3.528, 5.24, 8.315], [8.161, 2.339, 4.732], [1.006, 0.94, 4.336], [6.225, 5.738, 4.924], [6.927, 2.17, 9.991], [8.982, 7.029, 8.917], [0.887, 7.241, 6.278], [9.169, 10.27, 2.342], [5.393, 0.158, 1.342], [0.196, 4.981, 3.594], [1.163, 10.315, 7.631], [8.86, 10.305, 6.403], [8.043, 10.0, 9.838], [0.71, 4.634, 10.667], [3.48, 4.378, 5.476], [3.2, 5.746, 2.615], [6.851, 4.205, 7.768]], "N": [[9.833, 3.396, 0.921], [1.536, 1.258, 6.464], [4.644, 5.086, 3.911], [10.116, 6.359, 7.341], [4.477, 6.653, 1.258], [3.87, 2.258, 5.377], [8.633, 3.641, 6.745], [5.198, 5.04, 6.697], [8.552, 1.435, 2.809], [0.179, 6.96, 4.381], [4.776, 6.609, 9.182], [7.192, 4.231, 9.847], [4.942, 10.396, 5.398]], "O": [[7.493, 8.723, 6.402], [4.003, 4.084, 1.5], [5.3, 7.614, 5.6], [6.085, 0.238, 10.028], [6.879, 7.263, 3.44], [1.25, 5.402, 1.78], [5.776, 2.201, 0.898], [2.423, 8.953, 9.213], [0.055, 3.337, 8.906], [9.883, 8.31, 2.117], [0.586, 2.209, 2.889], [9.447, 3.611, 3.653], [2.115, 4.562, 4.03], [2.51, 5.994, 6.617], [8.434, 5.879, 5.176], [6.682, 4.55, 1.76], [2.164, 5.847, 9.784], [6.313, 2.275, 8.06], [8.53, 9.413, 4.152], [7.325, 0.715, 5.56], [4.369, 3.881, 9.62], [7.325, 8.285, 9.12], [2.192, 8.892, 6.403], [5.484, 9.458, 2.813], [2.822, 0.06, 3.998], [4.776, 9.035, 0.247], [6.722, 3.682, 4.48], [0.271, 10.1, 3.549], [2.826, 7.554, 3.619], [4.985, 1.341, 3.096], [3.796, 0.992, 7.961], [9.926, 1.314, 5.362], [8.635, 1.235, 10.166], [3.652, 0.611, 0.474], [10.513, 9.104, 6.733], [7.49, 9.719, 1.133], [5.09, 9.41, 8.003], [7.493, 6.165, 7.779], [7.717, 10.683, 7.988], [10.12, 0.729, 7.818], [1.636, 2.883, 0.098], [9.82, 8.843, 9.569], [7.188, 6.671, 0.425], [10.455, 0.056, 0.872], [1.252, 0.336, 9.503], [9.81, 5.842, 10.297], [1.832, 8.235, 1.005], [2.759, 3.469, 7.359], [0.057, 4.405, 5.703], [9.303, 5.819, 2.484]], "Sc": [[4.014, 10.327, 9.445], [3.537, 2.603, 0.236], [0.732, 9.444, 10.605], [5.876, 0.397, 7.16], [10.669, 1.708, 10.254], [3.635, 8.788, 5.071], [6.505, 9.204, 4.665], [1.064, 8.328, 2.875], [5.52, 3.371, 2.805]], "Si": [[4.224, 0.836, 4.465], [9.772, 2.558, 2.392], [3.053, 1.931, 6.855], [9.42, 5.151, 6.322]]}}, "run_times": ["melt and quench on the learned potential PET-MAD-S 1.6 (with VASP's single points, to correct its pressure), 6 runs (100 atoms): 5,963 to 9,784 s each on 4 vCPUs (AMD EPYC).", "r²SCAN+rVV10 relaxation in VASP, 6 runs (100 atoms): 321 to 1,356 s each on 16 vCPUs (AMD EPYC, Intel Xeon).", "r²SCAN response to a field in VASP, 4 runs (100 atoms): 1,177 to 2,748 s each on 16 vCPUs (AMD EPYC, Intel Xeon).", "r²SCAN+rVV10 force constants in VASP, 4 runs (100 atoms): 769 to 1,359 s each on 16 vCPUs (AMD EPYC).", "r²SCAN+rVV10 elastic constants in VASP, 6 runs (100 atoms): 813 to 1,698 s each on 16 vCPUs (AMD EPYC, Intel Xeon).", "HSE06 levels in VASP, 4 runs (100 atoms): 149 to 350 s each on 16 vCPUs (AMD EPYC, Intel Xeon).", "r²SCAN optical spectrum in VASP, 4 runs (100 atoms): 512 to 1,264 s each on 16 vCPUs (AMD EPYC)."]}